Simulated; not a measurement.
{"formula": "Sr3Al3Ge2", "space_group": "Cmcm", "property": "Bader charges", "method": {"name": "r²SCAN, with Bader's analysis of the density", "program": "our DFT code", "known_error": "In our tests on over 100 crystals, our DFT code's and VASP's mean charges of an element differed by 0.01 e in the median, and by about 0.3 e at most, in perchlorates, where our DFT code's match a calculation with all the electrons."}, "notes": ["A Bader charge is not an oxidation state: in a salt it's usually smaller, and in an alloy it also counts how the atoms share the space.", "Our own script averages the atoms' charges, and gives any maximum of the density on a bond between two like atoms of a non-metal or metalloid to those atoms.", "Electrons between the atoms, as in an electride, count as an atom's unless the density has a maximum there."], "caution": "Some of these results are doubtful; see the notes after them.", "structure": {"cell": {"a": 4.248, "b": 12.328, "c": 16.684}, "sites": [["Sr", "4c", 0, 0.0395, 0.25], ["Sr", "8f", 0, 0.3412, 0.0937], ["Al", "4c", 0, 0.7601, 0.25], ["Al", "8f", 0, 0.0671, 0.056], ["Ge", "8f", 0, 0.3619, 0.6192]], "relaxed_in": "r²SCAN", "starting_structure": "a calculated one from the Alexandria database"}, "values": {"mean_charges_e": {"Sr": 1.33, "Al": null, "Ge": -2.29}, "mean_basin_volumes_Å3": {"Sr": 21.4, "Al": 23.7, "Ge": 39.3}, "electrons_outside_the_atoms_per_formula_unit": null}, "ground_state": {"method": "r²SCAN", "program": "our DFT code", "energy_above_hull_meV_per_atom": 59, "magnetic_order": "none"}, "notes_on_the_results": {"notes": ["The density has maxima away from the nuclei, whose 0.66 electrons per formula unit belong to no atom.", "Some are so faint that a small change of the density could remove them. Al has +0.42 e with them and about +0.20 without, so its charge is not settled.", "The basins leave out 2% of the cell, where the density is under 0.001 electrons per bohr³ or belongs to no atom."]}, "run_times": {"this_property": ["Our DFT code, r²SCAN single point with Bader charges (16 atoms, 192 k-points): 19 s on 16 vCPUs (AMD EPYC)."]}}